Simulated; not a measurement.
{"formula": "Li4P2S6", "space_group": "P-3m1", "property": "elastic stiffness", "method": {"name": "r²SCAN, from the stresses under strains of about 1% with the atoms relaxed, at 0 K", "program": "dft", "known_error": "In our tests of r²SCAN on semiconductors and insulators without moments, the bulk modulus was typically 6% from the measured one (167 crystals), and the shear modulus 4%, mostly too high (57)."}, "notes": ["The constants are the independent ones, in Voigt's notation, with x along a and y in the plane of a and b.", "The first three moduli are a polycrystal's, as Hill's means of Reuss's and Voigt's bounds, and they give the sound speeds and the Debye temperature. The hydrostatic bulk modulus is a single crystal's, in the limit of zero pressure. The minimum conductivity is Cahill's estimate of what vibrations alone would carry in the same solid fully disordered, at high temperature, and isn't the crystal's.", "An elastically stable crystal can still have unstable vibrations.", "The remaining notes are on the crystal's structure and ground state.", "The gap in r²SCAN is typically 20 to 30% too narrow, by our tests."], "caution": "The crystal's structure or ground state is in some doubt; see the notes after the results.", "structure": {"cell": {"a": 10.54, "c": 6.609}, "sites": [["Li", "6g", 0.3332, 0, 0], ["Li", "6h", 0.3334, 0, 0.5], ["P", "2c", 0, 0, 0.1697], ["P", "2d", "1/3", "2/3", 0.3238], ["P", "2d", "1/3", "2/3", 0.6652], ["S", "6i", 0.1082, 0.8918, 0.2412], ["S", "6i", 0.2253, 0.7747, 0.739], ["S", "6i", 0.4416, 0.5584, 0.2532]], "relaxed_in": "r²SCAN", "starting_structure": "a measured one from the Crystallography Open Database"}, "values": {"bulk_modulus_GPa": 37.8, "shear_modulus_GPa": 27.1, "young_modulus_GPa": 65.6, "poisson_ratio": 0.21, "elastically_stable": true, "elastic_constants_GPa": {"C11": 94.6, "C12": 25.1, "C13": 12.5, "C33": 61.5, "C44": 19.7, "C14": 0.5}, "density_g_per_cm3": 2.21, "hydrostatic_bulk_modulus_GPa": 36.5, "bulk_modulus_bounds_GPa": [36.5, 39.0], "shear_modulus_bounds_GPa": [26.0, 28.2], "universal_anisotropy_index": 0.48, "bulk_over_shear_modulus": 1.39, "young_moduli_along_x_y_z_GPa": [86.5, 86.5, 58.9], "linear_compressibilities_along_x_y_z_per_TPa": [6.95, 6.95, 13.4], "longitudinal_sound_speed_km_per_s": 5.78, "transverse_sound_speed_km_per_s": 3.5, "mean_sound_speed_km_per_s": 3.87, "debye_temperature_K": 443, "minimum_lattice_thermal_conductivity_W_per_m_K": 1.0}, "ground_state": {"method": "r²SCAN", "program": "dft", "energy_above_hull_meV_per_atom": 0, "magnetic_order": "none"}, "notes_on_the_results": {"notes": ["The remaining notes are on the crystal's structure and ground state.", "The crystal's relaxation began in space group P321 with 36 atoms in the primitive cell, and ended within 0.03 Å of the higher symmetry of space group P-3m1.", "Learned potentials relaxed some other structures of this formula and put them higher, and DFT didn't calculate them, so one may still be lower."]}, "run_times": {"this_property": ["r²SCAN relaxation in a fixed cell for the elastic constants, 5 runs (36 atoms, 36 k-points): from 10 s (1 step) to 27 s (7 steps) on 16 vCPUs (AMD EPYC), summing to 1.9 min."]}}